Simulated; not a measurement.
{"formula": "Y3Cu2Ag", "space_group": "P4/mmm", "property": "electric field gradients and quadrupole couplings", "method": {"name": "r²SCAN", "program": "dft", "known_error": "In our tests on 74 crystals, 83 quadrupole couplings of various elements lay typically 10% from the measured ones, and within 25% four times in five, though small ones can be far off."}, "notes": ["The gradients are for atoms at rest. Vzz is the tensor's principal value of largest size. A coupling is the size of eQVzz/h, for the isotope's tabulated quadrupole moment Q (Stone, IAEA, INDC(NDS)-0833, 2021). A site's number counts its element's sites in the structure's order."], "caution": "Some of these results are doubtful; see the notes after them.", "values": {"sites": {"Y1": {"Vzz_1e21_V_per_m2": 1.06, "asymmetry": 0.0}, "Y2": {"Vzz_1e21_V_per_m2": -0.38, "asymmetry": 0.0}, "Cu": {"Vzz_1e21_V_per_m2": 0.27, "asymmetry": 0.0, "Vzz_axis": "along c", "isotope": "63Cu", "quadrupole_coupling_size_MHz": 1.44, "highest_NQR_line_MHz": 0.718}, "Ag": {"Vzz_1e21_V_per_m2": -0.99, "asymmetry": 0.0}}}, "structure": {"cell": {"a": 3.507, "c": 10.621}, "sites": [["Y", "1a", 0, 0, 0], ["Y", "2g", 0, 0, 0.3218], ["Cu", "2h", 0.5, 0.5, 0.162], ["Ag", "1d", 0.5, 0.5, 0.5]], "relaxed_in": "r²SCAN", "starting_structure": "a calculated one from the Alexandria database"}, "ground_state": {"method": "r²SCAN", "program": "dft", "energy_above_hull_meV_per_atom": 17, "magnetic_order": "none"}, "notes_on_the_results": {"notes": ["By Löwdin's projections, Cu's d orbitals hold 9.70 electrons, and dxy + dx²−y² − (dxz + dyz)/2 − dz² is 0.00, with z along the axis of Vzz. These counts move charge from anions to cations, so they compare only between sites with like neighbours, and to about 0.03 electron. A positive imbalance makes Vzz more positive, but uneven p orbitals, which aren't counted, often outweigh it.", "At Y1, Y2 and Ag, a coarser mesh of k-points may change the gradient by up to a quarter, or by 0.04 × 10²¹ V/m² where it is small."]}, "run_times": {"this_property": ["r²SCAN single point with electric field gradients (6 atoms, 3,240 k-points): 14 s on 16 vCPUs (AMD EPYC).", "r²SCAN single point with electric field gradients (6 atoms, 1,352 k-points): 14 s on 4 vCPUs (AMD EPYC).", "r²SCAN single point (6 atoms, 726 k-points): 13 s on 4 vCPUs (AMD EPYC).", "Together these used 5.5 vCPU-minutes."]}}